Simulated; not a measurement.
{"molecule": "Ru(dmae)2", "what": "The cross section and rate for the ionisation of bis(2-dimethylaminoethoxo)ruthenium by electrons, with its polarisability, in the gas", "formula": "C8H20N2O2Ru", "ligands": {"dmae": "2-dimethylaminoethoxo"}, "about": "Each species is calculated as one molecule in vacuum, in its lowest form found. Molecules are chosen to fill series, and some have never been made.", "series": ["The ions of M(dmae)2, in the gas", "The ions of RuX2, in the gas"], "method": {"structure": "The lowest form found of the neutral, a triplet, from starts that the learned potential OrbMol-v2 proposed. It was relaxed in ωB97X-D3(BJ), in PySCF.", "cross_section": "The binary-encounter-Bethe (BEB) model of Kim and Rudd (Phys. Rev. A 50, 3954), a formula with no fitted constant, on the binding and kinetic energies of Hartree–Fock orbitals from PySCF 2.15.1. Those are in def2-TZVP. The level with the largest share (95%) of the orbital that ωB97X-D3(BJ)'s ion lacks is moved to ωB97M-V's vertical ionisation energy, as is any that lies above that, and the others keep Hartree–Fock's energies, which are often too deep. The rates depend strongly on those levels, so they're rougher than the peak. It's the total over all the ions that a collision gives, but leaves out excitation followed by autoionisation. Orbitals of like energies are listed together. Atoms beyond Ne have that basis uncontracted, and SBKJC core potentials, after Huo and Kim (Chem. Phys. Lett. 319, 576). Ionisation from those cores is left out.", "on_G₀W₀'s_levels": "The same sum, on ωB97X-D3(BJ)'s orbitals in that basis, with their binding energies from PySCF's G₀W₀ (density-fitted, by analytic continuation), and with no level moved. Each estimates a band of the photoelectron spectrum, without spin–orbit coupling, though beyond about 20 eV a real band often breaks up into satellites. Levels that DFT puts deeper than 40 eV only keep DFT's energies, and are marked so. A level's make-up is Löwdin's, in the free atoms' orbitals. Each spin has levels of its own, which only roughly stand for the ion's multiplets.", "dipole_and_polarisability": "ωB97M-V without its VV10 term, in PySCF, with all electrons in x2c-TZVPPall and diffuse functions. The polarisability is the electronic part alone, from the dipole in small static fields."}, "checks_against_measurements": ["On 1 measured peak cross section of a transition metal's compound, BEB on Hartree–Fock's levels is off by 0.30 Å² (2.0%), but that is too few to judge. BEB on G₀W₀'s levels is off by 9.7%.", "The rates, and the cross sections away from the peak, aren't checked.", "On 23 measured first photoelectron bands of transition metals' compounds (mostly closed shells), G₀W₀ is off by a mean of 0.25 eV (2.6%) and at most 0.7 eV, which passes the limit of 5% that was set beforehand. Their deeper levels aren't checked.", "On 16 measured polarisabilities (of hydrides, halides, three metallocenes and OsO4), ωB97M-V is off by a mean of 0.31 Å³ (3.6%), which passes the limit of 6% that was set beforehand, as do its trends. It had no case like this one, so this counts as unchecked."], "doubts": ["Some of these results are doubtful; see the notes after them."], "vertical_ionisation_energy_eV": {"ωB97M-V": 6.15, "PBE0-D3(BJ)": 5.82, "r²SCAN-D4": 5.64, "B2GP-PLYP-D3(BJ)": 5.88}, "Hartree–Fock_orbitals_[binding_eV,kinetic_eV,electrons]": [[8.8, 71.1, 2, "moved to the ionisation energy"], [8.9, 67.7, 1], [9.3, 58.3, 1], [9.9, 52.9, 1], [9.9, 70.3, 1], [10.2, 58.3, 2], [10.5, 52.6, 2], [10.5, 68.0, 1], [11.0, 46.2, 2], [11.1, 51.4, 1], [12.2, 52.9, 1], [12.3, 42.6, 1], [12.7, 49.0, 2], [13.5, 36.2, 2], [13.6, 41.0, 3], [13.9, 41.7, 3], [14.1, 44.7, 2], [14.3, 32.4, 3], [14.4, 36.2, 1], [14.6, 43.5, 2], [15.2, 29.2, 4], [15.6, 32.3, 2], [15.7, 36.0, 2], [16.1, 32.6, 3], [16.4, 33.1, 1], [17.2, 33.6, 4], [18.0, 29.4, 6], [18.4, 29.4, 2], [21.3, 39.1, 4], [23.4, 40.5, 4], [26.2, 36.7, 4], [26.8, 41.2, 4], [33.6, 59.4, 4], [34.4, 55.2, 4], [56.2, 60.3, 2], [57.6, 59.9, 1], [60.4, 60.0, 2], [61.4, 59.6, 1], [84.5, 37.4, 1], [87.8, 37.2, 1], [306.1, 436.0, 16], [424.3, 601.9, 4], [556.8, 794.5, 4]], "BEB_cross_section_Å²": {"8 eV": 0.425, "10 eV": 0.95, "12 eV": 2.15, "15 eV": 4.83, "20 eV": 11.5, "30 eV": 22.2, "50 eV": 31.6, "70 eV": 34.1, "100 eV": 33.8, "200 eV": 27.6, "500 eV": 16.5, "1000 eV": 10.1}, "its_peak": {"eV": 80, "Å²": 34.3}, "BEB_rate_coefficient_for_Maxwellian_electrons_m³_per_s": {"kT = 2 eV": {"value": 1.5e-15, "with_the_methods'_highest_and_lowest_ionisation_energies": [1.5e-15, 1.9e-15]}, "kT = 3 eV": {"value": 8.4e-15, "with_the_methods'_highest_and_lowest_ionisation_energies": [8.4e-15, 9.6e-15]}, "kT = 5 eV": {"value": 4.6e-14, "with_the_methods'_highest_and_lowest_ionisation_energies": [4.6e-14, 4.9e-14]}, "kT = 10 eV": {"value": 2.3e-13, "with_the_methods'_highest_and_lowest_ionisation_energies": [2.3e-13, 2.3e-13]}}, "on_G₀W₀'s_levels": {"G₀W₀_levels_[binding_eV,kinetic_eV,electrons,make-up]": [[6.1, 68.1, 1, "86% Ru 4d"], [6.5, 67.0, 1, "92% Ru 4d"], [6.5, 74.9, 1, "47% Ru 4d, 45% O 2p"], [7.1, 68.7, 1, "85% Ru 4d"], [7.2, 60.7, 1, "56% Ru 4d"], [7.4, 67.8, 1, "95% Ru 4d"], [8.4, 55.0, 1, "78% O 2p"], [8.7, 61.1, 1, "79% O 2p"], [8.9, 58.3, 2, "76% O 2p"], [9.0, 51.9, 1, "56% O 2p"], [9.7, 47.3, 2, "60% N 2p, 20% H 1s"], [9.8, 54.6, 1, "51% O 2p"], [10.2, 52.9, 1, "46% Ru 4d, 28% O 2p"], [10.3, 56.2, 1, "35% O 2p, 30% Ru 4d"], [11.2, 44.4, 2, "38% N 2p, 22% H 1s"], [12.5, 41.1, 3, "43% C 2p, 25% H 1s"], [12.6, 36.8, 3, "49% C 2p, 31% H 1s"], [12.8, 43.3, 3, "43% C 2p"], [13.2, 42.4, 3, "44% C 2p, 25% O 2p"], [13.3, 36.0, 1, "53% C 2p, 30% H 1s"], [13.4, 31.9, 2, "55% C 2p, 38% H 1s"], [13.4, 44.6, 1, "37% C 2p, 31% O 2p"], [14.1, 29.5, 4, "58% C 2p, 34% H 1s"], [14.4, 33.9, 4, "55% C 2p, 24% H 1s"], [14.8, 32.7, 4, "53% C 2p, 25% H 1s"], [15.8, 34.7, 4, "47% C 2p"], [16.5, 29.7, 8, "50% C 2p, 21% H 1s"], [19.0, 40.4, 4, "29% H 1s, 25% C 2p"], [20.7, 41.7, 4, "30% C 2s, 29% H 1s"], [23.1, 37.8, 4, "46% C 2s, 30% H 1s"], [23.4, 42.8, 4, "45% C 2s"], [28.3, 64.6, 4, "46% O 2s"], [29.2, 50.6, 4, "31% N 2s, 26% C 2s"], [50.6, 60.3, 3, "99% Ru 4p", "DFT's"], [52.0, 60.2, 2, "99% Ru 4p", "DFT's"], [52.9, 60.3, 1, "98% Ru 4p", "DFT's"], [75.0, 37.5, 2, "98% Ru 4s", "DFT's"], [280.2, 435.5, 16, "99% C 1s", "DFT's"], [393.3, 601.4, 4, "100% N 1s", "DFT's"], [520.9, 793.9, 4, "100% O 1s", "DFT's"]], "BEB_cross_section_Å²": {"8 eV": 0.735, "10 eV": 2.29, "12 eV": 4.44, "15 eV": 8.63, "20 eV": 17.1, "30 eV": 29.3, "50 eV": 39.3, "70 eV": 41.5, "100 eV": 40.5, "200 eV": 32.4, "500 eV": 19.1, "1000 eV": 11.6}, "its_peak": {"eV": 74, "Å²": 41.5}, "BEB_rate_coefficient_for_Maxwellian_electrons_m³_per_s": {"kT = 2 eV": 2.8e-15, "kT = 3 eV": 1.5e-14, "kT = 5 eV": 7.1e-14, "kT = 10 eV": 3.1e-13}, "agreement": "Its first level, at 6.09 eV, is 1% below ωB97M-V's vertical ionisation energy without its spin–orbit shift. Its peak is 21% above that on Hartree–Fock's levels, and its rate at kT = 3 eV is 76% above theirs."}, "in_ωB97M-V": {"dipole_moment_D": 0.06, "mean_polarisability_Å³": 23.6}, "atoms_in_ωB97X-D3(BJ)_Å": "Ru 0.000 0.000 0.000; O 1.575 0.415 1.114; C 2.431 -0.671 1.304; C 2.406 -1.579 0.076; N 0.998 -1.852 -0.311; C 0.894 -2.269 -1.716; C 0.387 -2.874 0.552; H 2.149 -1.254 2.208; H 3.476 -0.338 1.469; H 2.865 -1.039 -0.766; H 2.961 -2.525 0.229; H -0.169 -2.373 -1.974; H 1.425 -3.224 -1.890; H 1.330 -1.491 -2.357; H 0.463 -2.565 1.603; H -0.675 -2.968 0.288; H 0.887 -3.853 0.425; O -1.631 -0.463 -1.009; C -2.656 0.477 -0.882; C -2.065 1.875 -0.711; N -1.008 1.842 0.332; C -1.581 1.836 1.687; C -0.079 2.974 0.198; H -3.311 0.484 -1.777; H -3.317 0.241 -0.020; H -1.571 2.163 -1.651; H -2.830 2.639 -0.469; H -2.123 2.778 1.894; H -0.766 1.713 2.413; H -2.275 0.992 1.791; H 0.728 2.855 0.933; H 0.364 2.959 -0.807; H -0.598 3.938 0.353", "notes_on_the_results": {"doubts": ["The singlet of Ru(dmae)2 lies too close to its triplet to be sure of its spin."]}, "run_times": ["ωB97X-D3(BJ) relaxations of a neutral species, with its vibrations, and its single points in four functionals and with spin–orbit coupling, and its ions at that structure, its Hartree–Fock orbitals and its dipole in small fields, in PySCF (33 atoms): 7,000 s on 16 vCPUs (AMD EPYC).", "ωB97X-D3(BJ) single points of a neutral and its cation, with the neutral's Hartree–Fock orbitals and G0W0 levels, in PySCF (33 atoms): 1,669 s on 16 vCPUs (AMD EPYC)."]}